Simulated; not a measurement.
{"formula": "Ag3Cr(PO4)2", "space_group": "C2/m", "property": "dielectric response", "method": {"name": "r²SCAN+U (U = 1 eV on Cr) finite displacements for the vibrations and the Born charges, by forces and Berry phases, and HSE06 perturbation theory for the electronic permittivity, at 0 K, in its magnetic order and averaged over that order's domains", "program": "dft", "known_error": "In our tests of this method on magnetic insulators in which HSE06 gave a value, most of them with a U, the electronic permittivity was typically 5% from the measured one (12 crystals, whose mean errors reached 10%), and the static one typically 7% (15, many measured at room temperature, whose mean errors reached 21%)."}, "notes": ["Perturbation theory here doesn't take r²SCAN with spin, so the electronic permittivity is HSE06's, on the same structure.", "The indices and the reflectance, at normal incidence, hold well below the gap and above the vibrations, and the polarisability is by Clausius and Mossotti's relation. A single permittivity is a mean over directions, and the single index and the reflectance follow from the mean electronic permittivity. The principal indices are listed lowest first, and the birefringence is their spread.", "Tensors have x along a and y in the plane of a and b, and a Born tensor is that of the atom at its site's listed position, with a row for each direction of the field. An element's sites are numbered in the structure's order.", "The listed frequencies are harmonic, at Γ and transverse, with each degenerate set given once, and a negative one is imaginary. Stability away from Γ wasn't calculated.", "The remaining notes are on the crystal's structure and ground state.", "In our tests on oxides, the gap in r²SCAN with a U missed measured ones by 0.5 eV on average, and was about as often too wide as too narrow.", "r²SCAN+U can choose the wrong magnetic order, or give one to a crystal that really has none."], "caution": "Some of these results are doubtful; see the notes after them.", "structure": {"cell": {"a": 8.503, "b": 5.314, "c": 7.382, "beta": 95.52}, "sites": [["Ag", "2a", 0, 0, 0], ["Ag", "4i", 0.3463, 0, 0.8354], ["Cr", "2c", 0, 0, 0.5], ["P", "4i", 0.3355, 0, 0.3034], ["O", "4i", 0.2239, 0, 0.4514], ["O", "4i", 0.2454, 0, 0.1117], ["O", "8j", 0.0549, 0.265, 0.6864]], "relaxed_in": "r²SCAN+U (U = 1 eV on Cr)", "starting_structure": "a guess, made by putting other elements into another crystal's structure, and relaxing or resizing it with learned potentials"}, "values": {"static_permittivity": null, "electronic_permittivity": 3.71, "ionic_permittivity": null, "refractive_index": 1.93, "principal_refractive_indices": [1.901, 1.934, 1.942], "birefringence": 0.041, "reflectance_below_the_gap": 0.1, "electronic_polarisability_Å3_per_formula_unit": 18.8, "static_permittivity_tensor": null, "electronic_permittivity_tensor": [[3.76, 0, -0.05], [0, 3.74, 0], [-0.05, 0, 3.63]], "born_charges_e": [{"site": "Ag1", "mean": 1.28, "tensor": [[1.52, 0, 0.04], [0, 0.85, 0], [0.12, 0, 1.46]]}, {"site": "Ag2", "mean": 1.41, "tensor": [[1.41, 0, -0.35], [0, 1.36, 0], [-0.27, 0, 1.46]]}, {"site": "Cr", "mean": 3.67, "tensor": [[3.75, 0, 0.31], [0, 3.91, 0], [-0.14, 0, 3.35]]}, {"site": "P", "mean": 3.96, "tensor": [[4.05, 0, -0.2], [0, 4.12, 0], [0.25, 0, 3.72]]}, {"site": "O1", "mean": -1.91, "tensor": [[-2.73, 0, 0.97], [0, -1.08, 0], [0.85, 0, -1.91]]}, {"site": "O2", "mean": -1.87, "tensor": [[-1.72, 0, -0.41], [0, -1.43, 0], [-0.5, 0, -2.45]]}, {"site": "O3", "mean": -2.03, "tensor": [[-1.82, -0.69, -0.09], [-0.71, -2.67, -0.47], [-0.16, -0.52, -1.61]]}], "infrared_active_frequencies_cm-1": [32, 48, 69, 76, 114, 141, 176, 225, 279, 317, 341, 402, 433, 461, 527, 529, 625, 937, 951, 982, 1080], "permittivity_that_each_adds": null, "other_optical_frequencies_cm-1": [-65, 34, 64, 100, 198, 200, 243, 262, 354, 438, 449, 516, 538, 616, 955, 973, 1008, 1118], "highest_polar_longitudinal_frequency_cm-1": 1173}, "ground_state": {"method": "r²SCAN+U", "program": "dft", "energy_above_hull_meV_per_atom": 3, "magnetic_order": "antiferromagnetic"}, "notes_on_the_results": {"notes": ["The static permittivity is too unsure to count as a result. A vibration at Γ is imaginary, at 65i cm⁻¹, so in r²SCAN+U the crystal would distort, unless zero-point motion or heat holds it. The ions' response holds only at a minimum. Moving the atoms along the vibration at 65i cm⁻¹ would lower the space group to P-1. As calculated, the static permittivity would be 24.0 along b, and from 8.31 to 12.7 in the plane of a and c, with a mean of 15.0.", "The lowest optical vibration's kinetic energy is 98% O, and the highest one's 63% O and 37% P.", "By site, the lowest vibration's kinetic energy is 78% O3 and 18% O2.", "The structure's symmetry forbids piezoelectricity.", "For comparison, the crystal was relaxed again and calculated wholly in PBEsol, with a U of 2.8 eV on Cr. Its volume there is 1.4% smaller, and its space group is P-1. Its gap on the k-mesh is then 1.57 eV. That gives a mean electronic permittivity of 4.80 and a static one of 11.6, with the lowest vibration at 54 cm⁻¹. That relaxation, and any run in PBEsol with phonons or Berry phases, count in this record's times, but not in its values."]}, "run_times": {"this_property": ["r²SCAN+U finite-difference Γ-point phonons with their ground state (28 atoms, 48 k-points, spin-polarised): 31 min on 16 vCPUs (Intel Xeon).", "r²SCAN+U single point with Berry-phase polarisation, 43 runs (28 atoms, 96 k-points, spin-polarised): 35 s to 2.4 min each on 16 vCPUs, summing to 65 min.", "HSE06 single point (28 atoms, 12 k-points, spin-polarised): 2.8 min on 16 vCPUs (Intel Xeon).", "HSE06 DFPT permittivity and Born charges with their ground state (28 atoms, 12 k-points, further k-points of its own for the field's response, spin-polarised): 15 min on 32 vCPUs (Intel Xeon).", "PBEsol+U single point, 2 runs (28 atoms, spin-polarised): 23 s (36 k-points) and 69 s (144 k-points) on 16 vCPUs (Intel Xeon).", "PBEsol+U relaxation, 2 runs (28 atoms, 36 k-points, spin-polarised): 13 s (3 steps) and 68 s (10 steps) on 16 vCPUs (Intel Xeon).", "PBEsol+U single point with band energies, 2 runs (28 atoms, 144 k-points, spin-polarised): 61 s (bands at 150 k-points) and 91 s (bands at 60 k-points) on 16 vCPUs (Intel Xeon).", "PBEsol+U DFPT Γ-point phonons, permittivity and Born charges with their ground state (28 atoms, 54 k-points, further k-points of its own for the field's response, spin-polarised): 12 min on 16 vCPUs (Intel Xeon).", "Together these used 39 vCPU-hours."]}}